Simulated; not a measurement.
{"step": "Al(N(CH3)2)Cl2* → AlCl2* + N(CH3)2*", "face": "NiAl(100)", "about": "Part of a network of reactions for the thermal atomic layer deposition of NiAl on itself. The slab was cut from the crystal at rev-vdW-DF2's lattice (a = 2.881 Å), and is 8.6 Å thick, with its lowest 57% of atoms held and Al outermost. In rev-vdW-DF2 its surface energy is 26% above that of the lowest face that was tried, (110), at chemical potentials midway between those of the film's equilibria with its two neighbouring solids. In rev-vdW-DF2's tests of this slab with Cl, CO and an adatom, a finer k-mesh than the energies' moved an energy of adsorption by up to 0.02 eV (1.4%), a wider cell (where the site was the same) by 0.007 eV (0.4%), and more held layers by 0.03 eV (1.9%), where the percentages are of those energies' mean size.", "method": "Plane-wave PAW DFT in our DFT code. rev-vdW-DF2 made the structures and vibrations, from starts that learned potentials proposed, and r²SCAN+rVV10, optB88-vdW and RPBE are single points on those structures. optB88-vdW is close kin to rev-vdW-DF2, so their agreement shows little, and RPBE has no dispersion, so it binds large fragments too weakly. A star marks what is adsorbed. Each fragment is alone in its cell on a clean face, where a film that grows is crowded and rough. Energies are electronic, with no zero-point energy unless they say so. The slab is Al48Ni36, with its lowest 48 atoms held, in a cell of 1.00 nm² by 25 Å, with a dipole correction. Its k-mesh is 2×2 shifted for structures and 3×3 shifted for energies, which are extrapolated from a Gaussian smearing of 0.2 eV. Each energy had a search for lower electronic states. rev-vdW-DF2's also tested for a magnet, and the other methods have spin only where it found one. Wavenumbers are with the slab held still, so by the reduced mass the stretch of a bond to one of its atoms is too low, by up to about half where that atom is much the lighter. Reactants and products are each at their lowest found, and apart, from runs that aren't among those timed here. Free molecules and solids were relaxed in rev-vdW-DF2 too, in cells and meshes of their own, and each method has one cutoff for them and the slab. Atoms count as bonded within 1.22 times the sum of their covalent radii plus 0.1 Å, and hollows of different stacking aren't told apart.", "search": "The learned potential PET-MAD began 18 scans and 40 guesses with the bonds half made, and refined the lowest, which it also tried at 24 other places. Another learned potential climbed from 32 copies of the lowest tops. DFT tried 3 of the lowest paths, and a lower one may exist. Moves between sites and conformers are taken to be faster than the step. One calculator jumped between all these structures, which is the likely cause of any warning on its trajectory's energy.", "known_errors": ["Against 15 barriers of small molecules on Ru, Rh, Ir and NiAl, derived from measurements (three are those of functionals that match molecular beams, one of them RPBE), the mean absolute error was 0.41 eV (46% of the mean size) in rev-vdW-DF2, 0.50 (55%) in r²SCAN+rVV10, 0.35 (39%) in optB88-vdW and 0.16 (18%) in RPBE. On average rev-vdW-DF2 put the 7 from the gas 0.56 eV (77%) too low, the 5 splittings on the surface 0.29 eV (31%) too low and the 3 recombinations 0.28 eV (22%) too high. In rev-vdW-DF2, 29 differences between them of over 0.2 eV (0.87 on average) were 58% off, and 86% had the right sign. So rev-vdW-DF2 missed our pass mark (0.2 eV and 25%, with differences under 50% off and 85% right in sign). RPBE met it. Trends between faces are barely tested. No measured case had a halogen, a precursor or a large ligand, or was on Mo or a silicide.", "In all 26 whole reactions that were checked against tabulated enthalpies (of metal halides, carbonyls and RuO₄), all four methods put the way from the gaseous precursor to the film too far uphill, by a mean 1.6 to 1.9 eV a molecule (47% to 57% of the mean size). Their spread doesn't show this error, and how it's shared among the steps is unknown.", "A random 162 steps were searched again on PET-MAD alone, about three times as hard and from another seed. In rev-vdW-DF2 its top was over 0.1 eV lower (about 14% of a typical barrier) in 24, and that much higher in 11. Only 10 of the lower ones were converged saddles that lead to the products, and those were at most 0.5 eV lower.", "As a test of the program alone, VASP made r²SCAN+rVV10 single points on the same structures for 1099 steps of smaller fragments without spin. Its barriers differed from our DFT code's by a mean 0.004 eV (0.6% of their mean size), and by at most 0.03."], "outcome": "The top is a saddle that was converged on DFT's forces, with a negative curvature along its mode. DFT relaxations from its two sides gave the structures before and after it. Those could stop at 0.05 eV/Å, so either may be a shelf and no true minimum.", "top_above_the_reactants_eV": {"rev-vdW-DF2": 0.87, "r²SCAN+rVV10": 1.02, "optB88-vdW": 0.86, "RPBE": 0.78, "range": "0.24 eV, 27% of their mean size (0.16 eV without RPBE)"}, "top_above_the_free_molecule_eV": {"rev-vdW-DF2": -2.21, "r²SCAN+rVV10": -2.27, "optB88-vdW": -2.3, "RPBE": -1.08, "range": "1.22 eV, 62% of their mean size (0.09 eV without RPBE)", "signs": "agree"}, "reaction_energy_eV": {"rev-vdW-DF2": 0.28, "r²SCAN+rVV10": 0.35, "optB88-vdW": 0.33, "RPBE": 0.13, "range": "0.22 eV, 81% of their mean size (0.07 eV without RPBE)", "signs": "agree"}, "rates": {"about": "By transition-state theory, at kT/h over the highest in free energy of the top and the two sides, with no tunnelling, diffusion or count of equivalent paths. Where two fragments meet, a constant is per site, and is to be multiplied by both coverages. The adsorbate's atoms vibrate harmonically on a rigid slab, with imaginary modes and those under 50 cm⁻¹ raised to that, which understates the entropy of what is loosely bound.", "°C": [200, 300, 400], "forward": {"rev-vdW-DF2_zero_point_change_to_the_top_eV": -0.07, "rev-vdW-DF2_prefactor_over_the_top_at_300_°C_per_s": "3.8e+13", "log10_rate_constant_per_s": {"rev-vdW-DF2": [5.0, 6.6, 7.7], "r²SCAN+rVV10": [3.4, 5.3, 6.5], "optB88-vdW": [5.1, 6.6, 7.7], "RPBE": [6.0, 7.4, 8.3], "range": [2.6, 2.1, 1.8], "range_without_RPBE": [1.7, 1.3, 1.2]}}, "backward": {"rev-vdW-DF2_zero_point_change_to_the_top_eV": -0.04, "rev-vdW-DF2_prefactor_over_the_top_at_300_°C_per_s": "1.1e+13", "log10_rate_constant_per_s": {"rev-vdW-DF2": [7.2, 8.3, 9.0], "r²SCAN+rVV10": [6.3, 7.5, 8.4], "optB88-vdW": [7.8, 8.7, 9.4], "RPBE": [6.5, 7.7, 8.5], "range": [1.5, 1.2, 1.0], "range_without_RPBE": [1.5, 1.2, 1.0]}}, "from_the_gas": {"about": "Of an ideal gas that is trapped at every collision, and then either leaves or takes this step, on 15 sites a nm².", "collisions_per_site_and_s_at_10_Pa": [6800.0, 6200.0, 5700.0], "log10_chance_per_collision": {"rev-vdW-DF2": [0.0, 0.0, 0.0], "r²SCAN+rVV10": [0.0, 0.0, 0.0], "optB88-vdW": [0.0, 0.0, 0.0], "RPBE": [0.0, 0.0, 0.0], "range": [0.0, 0.0, 0.0], "range_without_RPBE": [0.0, 0.0, 0.0]}}}, "in_rev-vdW-DF2": {"apart": {"Al(N(CH3)2)Cl2*": "Al to 2 Al; N to 1 Al; Cl to 1 Al", "AlCl2*": "Al to 2 Al; Cl to 1 Al", "N(CH3)2*": "N to 2 Al"}, "along_the_path": {"before": {"eV_against_the_top_on_the_structures_mesh": -0.88, "parting_Al1–N6_Å": 2.0, "bonded": "Al to 2 Al; N to 1 Al; Cl to 1 Al"}, "top": {"eV_against_the_top_on_the_structures_mesh": 0.0, "parting_Al1–N6_Å": 3.21, "bonded": "Al to 1 Al; N to 1 Al; Cl to 1 Al"}, "after": {"eV_against_the_top_on_the_structures_mesh": -0.18, "parting_Al1–N6_Å": 4.22, "bonded": "Al to 2 Al; N to 1 Al; Cl to 1 Al"}}, "at_the_top": {"bonds_to_the_slab_Å": {"Al1–Al(s)": [2.49], "N6–Al(s)": [1.87], "Cl11–Al(s)": [2.36]}, "own_bonds_Å": {"C2–N6": 1.46, "N6–C7": 1.46, "Al1–Cl11": 2.35, "Al1–Cl12": 2.12}, "bader_charge_e": -1.6, "bader_charges_e": {"Al1": 0.9, "C2": 0.34, "N6": -1.36, "C7": 0.33, "Cl11": -0.89, "Cl12": -0.81}, "work_function_eV": {"clean": 4.22, "with_it": 4.53}, "largest_move_of_a_slab_atom_Å": 0.21, "wavenumbers_cm-1": "111i 49 53 67 75 94 103 118 177 191 193 228 254 266 286 302 501 523 920 1029 1067 1105 1125 1201 1379 1383 1402 1408 1429 1444 2814 2831 2855 2882 2923 2932", "structure_Å": "Al1 0.00 0.00 2.31; C2 1.42 3.46 2.83; H3 0.50 3.79 2.31; H4 2.05 4.36 2.98; H5 1.12 3.08 3.82; N6 2.10 2.42 2.06; C7 3.20 1.86 2.85; H8 3.61 0.96 2.35; H9 2.84 1.53 3.84; H10 4.03 2.57 3.00; Cl11 -1.70 1.63 2.37; Cl12 0.42 -0.43 4.34; Al(s) 0.76 0.13 -0.06; Al(s) 2.25 2.55 0.20; Al(s) -1.66 1.80 0.01"}}, "notes": ["No barrier was sought between the gas and its adsorbed state."], "run_times": ["a search for a fragment's poses with the learned potential PET-MAD (96 atoms): 432 s on 16 vCPUs (AMD EPYC).", "a search for a step's saddles with the learned potential PET-MAD (96 atoms): 846 s on 16 vCPUs (Intel Xeon).", "rev-vdW-DF2 search for a saddle and its ends in our DFT code, with the learned potential PET-MAD choosing the steps, 2 runs (96 atoms): 483 to 584 s each on 16 vCPUs (AMD EPYC, Intel Xeon).", "rev-vdW-DF2 relaxation of a slab in our DFT code (84 atoms): 53 s on 16 vCPUs (Intel Xeon).", "rev-vdW-DF2 single point on a slab in our DFT code, with a search for lower electronic states, 3 runs (84 to 96 atoms): 25 to 540 s each on 16 vCPUs (AMD EPYC, Intel Xeon).", "r²SCAN+rVV10 single point on a slab in our DFT code, with a search for lower electronic states, 2 runs (84 to 96 atoms): 136 to 214 s each on 16 vCPUs (AMD EPYC, Intel Xeon).", "optB88-vdW single point on a slab in our DFT code, with a search for lower electronic states, 2 runs (84 to 96 atoms): 37 to 48 s each on 16 vCPUs (AMD EPYC).", "RPBE single point on a slab in our DFT code, with a search for lower electronic states, 2 runs (84 to 96 atoms): 58 to 63 s each on 16 vCPUs (Intel Xeon).", "searches for saddles and their ends with a learned potential, and not DFT (96 atoms): 17 s on one shared H100.", "rev-vdW-DF2 force constants of an adsorbate by finite differences in our DFT code, 2 runs (96 atoms): 376 to 478 s each on 16 vCPUs (AMD EPYC)."]}